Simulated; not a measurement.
{"formula": "SrRh2As2", "space_group": "I4/mmm", "property": "surface energy and work function", "of": {"face": "(1 0 3)", "termination": "Rh, with As at 0.46 Å beneath it as cut"}, "method": {"name": "r²SCAN on a slab", "program": "dft", "known_error": "In our r²SCAN tests, work functions were 0.2 eV too low on average and up to 0.7 (37 faces of 16 crystals), and five elements' mean surface energies within 21% of measurement; compounds' are untested."}, "notes": ["The surface stress is rough: in our test on one face of a metal, it went from 0.8 to 1.9 N/m with the mesh and the thickness.", "The cut breaks 11.5 Sr–As (3.31 Å), 5.7 Rh–As (2.45 Å) and 5.7 Rh–Rh (2.86 Å) bonds per nm², for the two new faces together.", "The slab is bare and stoichiometric. A learned potential (PET-OMat) chose its cut and starting positions, from which r²SCAN relaxed it. A reconstruction may have been missed, and no other thickness was tried.", "The remaining notes are on the crystal's structure and ground state.", "A real form can lie above another if it is made at high pressure or temperature. DFT can also misrank two forms, as r²SCAN puts rutile above anatase, and hcp Co above bcc."], "values": {"surface_energy_J_per_m2": 0.69, "work_function_eV": 3.9, "tensile_surface_stress_averaged_over_directions_N_per_m": 0.3, "outer_atoms_move_out_from_slab_middle_A": {"Rh": -0.56}}, "structure": {"cell": {"a": 4.044, "c": 12.202}, "sites": [["Sr", "2a", 0, 0, 0], ["Rh", "4d", 0, 0.5, 0.25], ["As", "4e", 0, 0, 0.3629]], "relaxed_in": "r²SCAN", "starting_structure": "a calculated one from the Materials Project", "slab": {"atoms": 25, "thickness_A": 14.3, "surface_cell": {"a": 4.04, "b": 8.84, "gamma": 103.2}}}, "ground_state": {"method": "r²SCAN", "program": "dft", "energy_above_hull_meV_per_atom": 8, "magnetic_order": "none"}, "notes_on_the_results": {"notes": ["The remaining notes are on the crystal's structure and ground state.", "The crystal lies 8 meV per atom above another structure of this formula, one from our own calculations in space group P2_1/c."]}, "run_times": {"this_property": ["The learned potential PET-OMat, first guess at the structure, which DFT may not use (5 atoms): 8 s on 4 vCPUs (AMD EPYC).", "The learned potential PET-OMat, screening and relaxations of candidate slabs, 3 runs (at most 112 atoms): from 31 s (1 face) to 1.9 min (12 faces) on 16 vCPUs (AMD EPYC), summing to 3.0 min.", "r²SCAN relaxation in a fixed cell, 5 runs (cell with vacuum): from 14 s (15 atoms, 81 k-points, 4 steps) to 49 s (25 atoms, 45 k-points, 6 steps) on 16 vCPUs (AMD EPYC), summing to 3.2 min.", "r²SCAN single point, 4 runs: from 35 s (5 atoms, 2,156 k-points) to 58 s (5 atoms, 2,254 k-points) on 4 vCPUs (AMD EPYC), summing to 3.1 min.", "r²SCAN single point, 6 runs: from 21 s (10 atoms, 1,100 k-points) to 63 s (25 atoms, 98 k-points, cell with vacuum) on 16 vCPUs (AMD EPYC), summing to 4.2 min.", "Together these used 3.0 vCPU-hours.", "These runs were for 5 cuts of its faces together."]}}